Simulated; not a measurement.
{"formula": "CuP2S6", "space_group": "C2/c", "property": "Bader charges", "method": {"name": "r²SCAN, with Bader's analysis of the density", "program": "our DFT code", "known_error": "In our tests on over 100 crystals, our DFT code's and VASP's mean charges of an element differed by 0.01 e in the median, and by about 0.3 e at most, in perchlorates, where our DFT code's match a calculation with all the electrons."}, "notes": ["Sites are numbered by element in the order of the structure's list, and are given only where an element's atoms differ by 0.05 e or more.", "A Bader charge is not an oxidation state: in a salt it's usually smaller, and in an alloy it also counts how the atoms share the space.", "Our own script averages the atoms' charges, and gives any maximum of the density on a bond between two like atoms of a non-metal or metalloid to those atoms.", "Electrons between the atoms, as in an electride, count as an atom's unless the density has a maximum there."], "caution": "The crystal's structure or ground state is in some doubt; see the notes after the results.", "structure": {"cell": {"a": 12.153, "b": 12.452, "c": 5.643, "beta": 116.14}, "sites": [["Cu", "4e", 0, 0.21, 0.25], ["P", "8f", 0.2196, 0.4154, 0.298], ["S", "8f", 0.1002, 0.0934, 0.5946], ["S", "8f", 0.13, 0.2845, 0.1049], ["S", "8f", 0.154, 0.4372, 0.5874]], "relaxed_in": "r²SCAN", "starting_structure": "a calculated one from the Alexandria database"}, "values": {"mean_charges_e": {"Cu": 0.66, "P": 1.54, "S": -0.62}, "charges_of_unlike_sites_e": {"S1": -0.65, "S2": -0.71, "S3": -0.52}, "mean_basin_volumes_Å3": {"Cu": 13.3, "P": 10.6, "S": 26.2}}, "ground_state": {"method": "r²SCAN", "program": "our DFT code", "energy_above_hull_meV_per_atom": 89, "magnetic_order": "antiferromagnetic", "kind_of_order_is_decided_in_this_method": false}, "notes_on_the_results": {"notes": ["The remaining notes are on the crystal's structure and ground state.", "The magnetic order is undecided, since the lowest states are too close to rank with confidence. DFT often gives a metal weak moments that the real one lacks, so this one's may not be real."]}, "run_times": {"this_property": ["Our DFT code, r²SCAN single point with Bader charges (36 atoms, 144 k-points, spin-polarised): 3.8 min on 16 vCPUs (AMD EPYC)."]}}